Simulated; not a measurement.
{"formula": "Pb2CuPaS5", "space_group": "Cmc2_1", "property": "band gap", "method": {"name": "HSE06, without phonons or spin–orbit coupling, but for the values that name the coupling", "program": "dft", "known_error": "In our three tests on gaps that end in an empty f level, HSE06 without spin–orbit coupling lay 0 to 1.1 eV above the measured optical gap."}, "notes": ["HSE06's band edges were sought on its k-mesh, at points where the ground state's bands lie at or near their edges, and where its own levels pointed to a narrower gap. So a place that symmetry doesn't fix is usually taken from those bands, and is only rough.", "The change that spin–orbit coupling makes to the gap is from HSE06 made self-consistent with it.", "Coordinates of k are in the reciprocal axes of the conventional cell.", "The remaining notes are on the crystal's structure and ground state.", "Few compounds of Pa have been made, so a missing competing phase is likelier than usual."], "values": {"band_gap_eV": 1.72, "gap_type": "indirect", "valence_top_at": "Γ", "conduction_bottom_at": "near k = (0.4, 1, 0)", "least_direct_gap_eV": 1.98, "least_direct_gap_at": "Γ", "band_gap_with_spin_orbit_eV": 1.44, "least_direct_gap_with_spin_orbit_eV": 1.67}, "structure": {"cell": {"a": 3.996, "b": 17.135, "c": 12.686}, "sites": [["Pb", "4a", 0, 0.079, 0], ["Pb", "4a", 0, 0.1207, 0.3315], ["Cu", "4a", 0, 0.4323, 0.2365], ["Pa", "4a", 0, 0.2003, 0.6431], ["S", "4a", 0, 0.0481, 0.6429], ["S", "4a", 0, 0.2892, 0.0046], ["S", "4a", 0, 0.3022, 0.283], ["S", "4a", 0, 0.3548, 0.664], ["S", "4a", 0, 0.4962, 0.8887]], "relaxed_in": "r²SCAN", "starting_structure": "a calculated one from the Alexandria database"}, "ground_state": {"method": "r²SCAN", "program": "dft", "energy_above_hull_meV_per_atom": 0, "band_gap_eV": 0.89, "band_gap_with_spin_orbit_eV": 0.69, "magnetic_order": "none"}, "notes_on_the_results": {"notes": ["The coupling changes the ground state's gap by at most a third, and on average narrows its direct gaps by under a third of the least one, so the bands are taken not to be inverted by it."]}, "run_times": {"this_property": ["HSE06 single point with band energies (18 atoms, 60 k-points, bands at 4 k-points): 4.1 min on 32 vCPUs (Intel Xeon).", "HSE06 single point with band energies, 2 runs (18 atoms): 2.6 min (10 k-points, bands at 5 k-points) and 3.9 min (24 k-points, bands at 4 k-points) on 16 vCPUs (Intel Xeon).", "HSE06+SOC single point with band energies (18 atoms, 24 k-points, bands at 2 k-points): 35 min on 16 vCPUs (AMD EPYC).", "Together these used 13 vCPU-hours."]}}